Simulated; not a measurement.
{"formula": "AgCuZnSnSe4", "space_group": "I-4", "property": "point defect", "of": {"defect": "Li on Zn's site"}, "method": {"name": "HSE06 supercell at one k-point, with the atoms held where r²SCAN+rVV10 left them after a search in PBEsol, and corrected for its size", "program": "VASP 6.6.1, with our DFT code for the band gap and the permittivities, and pydefect 0.10.1 for the correction", "known_error": "Only two deep acceptors' levels were checked, which were 0.06 and 0.13 eV deeper than measured."}, "notes": ["Charges from +1 to −1 were calculated, in a supercell of 48 atoms whose images lie 10.8 Å apart. There, at one mean-value k-point, away from Γ, VASP relaxed eight defect structures with PBEsol, and then, with r²SCAN+rVV10, the best at each charge that the defect held. A relaxation stops, often at its first step in the second functional, once it is predicted to gain under 4 meV more in the first or 8 meV in the second, and that gain is counted. One that runs out of steps may have up to 50 meV left. The size correction (after Kumagai and Oba) uses a static permittivity of 12.4 to 12.9 by axis, from our DFT code's perturbation theory with r²SCAN. That functional gives this crystal a direct gap of only 0.13 eV, so the permittivity is a rough one, from a coarse k-mesh that avoids the points of high symmetry.", "Only the nearest neighbours are listed, so longer bonds may be left out.", "A shallow level's depth isn't the hybrid's own, since the model takes its mass and permittivity from the study in r²SCAN.", "The remaining notes are on the crystal's structure and ground state.", "r²SCAN+rVV10 puts Cu's and Ag's filled d levels too high, so such a compound's gap is typically 0.6 to 1.1 eV too narrow, and can close."], "caution": "Some of these results are doubtful; see the notes after them.", "structure": {"cell": {"a": 5.804, "c": 11.531}, "sites": [["Ag", "2a", 0, 0, 0], ["Cu", "2c", 0, 0.5, 0.25], ["Zn", "2b", 0, 0, 0.5], ["Sn", "2d", 0, 0.5, 0.75], ["Se", "8g", 0.2257, 0.2497, 0.3727]], "relaxed_in": "r²SCAN+rVV10", "starting_structure": "a calculated one from the Open Quantum Materials Database"}, "values": {"host_band_gap_eV": 0.79, "stable_charges": [0, -1], "transition_levels": [{"charges": "0/-1", "above_valence_band_eV": 0.03, "below_conduction_band_eV": 0.76, "kind": "shallow acceptor"}]}, "ground_state": {"method": "r²SCAN+rVV10", "program": "our DFT code", "energy_above_hull_meV_per_atom": 21, "magnetic_order": "none"}, "notes_on_the_results": {"notes": ["VASP then ran HSE06 on two of the defect's structures and on the perfect cell, with the atoms held. Those are the states that were stable in r²SCAN or might become so, and the hybrid hasn't tested any other charge. The valence-band top is the perfect cell's highest level, moved by r²SCAN's step from its k-point to the true top, and the gap of 0.8 eV is HSE06's by our DFT code. These values leave out spin–orbit coupling, which narrows the ground state's gap by 0.04 eV.", "As the Fermi level rises through the gap, the defect's charge goes from 0 to −1. (0/−1) is shallow: no deeper state of its hole was found, and a hydrogen-like model with a calculated band mass of 0.35 free-electron masses binds it by roughly 0.029 eV. No positive state was found to be stable in the gap.", "Counting from the valence-band top, the study from r²SCAN+rVV10's energies, in the same gap, has (0/−1) shallow, about 0.029 eV from the valence-band top by a hydrogen-like model.", "At a charge of −1, it has 4 Se at 2.47 Å, where Zn had 4 Se at 2.44 Å.", "In HSE06 some of the charge is in a band at a charge of 0, so that state is left out.", "These further numbers aren't settled. A state at a charge of 0 isn't counted, since some of the charge is in a band. If it is counted, then by HSE06's own states, at 0 and −1, (0/−1) lies 0.11 eV above the valence-band top. The energy of so spread a hole depends on the cell. At its one k-point, the perfect crystal's highest filled level lies 0.16 eV below the valence-band top, and the hole gains up to 0.11 eV by exchange with itself."]}, "run_times": {"this_property": ["Our DFT code, r²SCAN single point, 2 runs (8 atoms): 15 s (200 k-points) and 30 s (4×4×4 k-mesh) on 4 vCPUs.", "Our DFT code, r²SCAN single point with band energies, 4 runs (8 atoms): from 11 s (5×5×5 k-mesh, bands at 4 k-points) to 27 s (128 k-points, bands at 97 k-points) on 4 vCPUs (Intel Xeon 6975P-C), summing to 64 s.", "Our DFT code, HSE06 single point with band energies, 2 runs (8 atoms, 75 k-points): 46 s (bands at 3 k-points) and 68 s (bands at 1 k-point) on 16 vCPUs (AMD EPYC).", "Our DFT code, HSE06 single point (8 atoms, 75 k-points): 39 s on 16 vCPUs (AMD EPYC).", "Our DFT code, r²SCAN DFPT permittivity and Born charges with their ground state (8 atoms, 4×4×4 k-mesh): 11 min on 4 vCPUs (Intel Xeon 6975P-C).", "Our DFT code, r²SCAN DFPT Γ-point phonons with their ground state (8 atoms, 4×4×4 k-mesh): 23 min on 4 vCPUs (AMD EPYC 9R45).", "pydefect, finite-size charge corrections, 8 runs: 2 to 3 s each on 4 vCPUs (AMD EPYC), summing to 22 s.", "Its runs, timed or not, include those on the perfect crystal, and the semilocal search for the defect's structures."]}}